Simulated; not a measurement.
{"formula": "SrPdAgSb2", "space_group": "P4/nmm", "property": "orbital make-up of the electronic states", "method": {"name": "r²SCAN, with Löwdin's projections of the states", "program": "our DFT code", "known_error": "In our tests on 61 crystals, our DFT code and VASP agreed within 0.05 eV on a centre and 1 point on a share nine times in ten, but another choice of orbitals often changes a share by 10 to 60% of itself, and typically moves a centre by 0.1 eV, or by 0.3 for an early metal's d and 0.7 for a metal's p."}, "notes": ["Our DFT code projects the states on free atoms' orbitals, made orthogonal by Löwdin's method, and our own script averages over energy, so counts and shares are approximate.", "A shell's centre is the mean energy of the middle 80% of its filled states, over all its element's atoms, and its marks are the means around their 10% and 90% points. Its count includes its share of the bonds, so a formally empty shell has one too.", "Energies are from the Fermi level, and states are counted down to −12 eV, or −17 for Sb 5s and Sb 5p. A shell may have gaps between its marks, so its centre is a mean and needn't be a level. Weight in a distant band can pull a mark far out, and the centre too.", "Densities of states are of both spins, and are converged to about 5%, except beside narrow peaks and in dips. Those at the Fermi level are averaged over about 0.1 eV, so beside a steep edge they take in its tail.", "The rest of the states lies in shells that aren't named, such as most elements' outer s, or in no orbital, as between the atoms. Most metals' empty p shells aren't projected on, so their neighbours' counts and shares take in part of that weight.", "The empty d shell of Sr is projected on for the shares, and not for the counts.", "The d shell of Sr is wide enough to take in part of the neighbours' states, so its weight at the Fermi level can be too high.", "These states are calculated without spin–orbit coupling, which would split Sb 5p."], "structure": {"origin_choice": 2, "cell": {"a": 4.687, "c": 11.224}, "sites": [["Sr", "2c", 0.25, 0.25, 0.2526], ["Pd", "2c", 0.25, 0.25, 0.6201], ["Ag", "2a", 0.75, 0.25, 0], ["Sb", "2b", 0.75, 0.25, 0.5], ["Sb", "2c", 0.25, 0.25, 0.8555]], "relaxed_in": "r²SCAN", "starting_structure": "a calculated one from the Open Quantum Materials Database"}, "values": {"filled_shells": {"Pd 4d": {"electrons_per_atom": 9.4, "centre_eV": -3.55, "lower_mark_eV": -5.0, "upper_mark_eV": -1.9}, "Ag 4d": {"electrons_per_atom": 9.9, "centre_eV": -4.9, "lower_mark_eV": -5.5, "upper_mark_eV": -3.8}, "Sb 5s": {"electrons_per_atom": 1.7, "centre_eV": -9.52, "lower_mark_eV": -11.1, "upper_mark_eV": -3.6}, "Sb 5p": {"electrons_per_atom": 3.9, "centre_eV": -3.05, "lower_mark_eV": -5.6, "upper_mark_eV": -0.7}}, "states_at_the_fermi_level_per_eV_per_atom": 0.33, "mean_states_per_eV_per_atom_in_ranges_from_the_fermi_level": {"−1.5 to 0 eV": 0.47, "−0.3 to 0 eV": 0.32, "0 to 0.3 eV": 0.36, "0 to 1.5 eV": 0.24}, "shares_at_the_fermi_level_percent": {"Sb 5p": 56, "Pd 4d": 17, "Sr 4d": 12, "Ag 4d": 5, "Sb 5s": 4, "the rest": 6}, "states_at_the_fermi_level_per_eV_per_atom_of_its_element": {"Sr 4d": 0.19, "Pd 4d": 0.28, "Ag 4d": 0.078, "Sb 5s": 0.032, "Sb 5p": 0.46}}, "ground_state": {"method": "r²SCAN", "program": "our DFT code", "energy_above_hull_meV_per_atom": 6, "magnetic_order": "none"}, "notes_on_the_results": {"notes": ["Within 1.5 eV of the Fermi level the density of states, per eV and atom and averaged over about 0.1 eV, is highest (0.66) at −1.20 eV. Within 1.5 eV of the Fermi level it is lowest (0.12) at +1.25 eV."]}, "run_times": {"this_property": ["Our DFT code, r²SCAN single point with density of states, 2 runs (10 atoms, 256 k-points, 1,176-point k-mesh for the density of states): 21 to 23 s each on 16 vCPUs (AMD EPYC).", "Of these, the runs added for the analysis of the shells (methods run: r²SCAN) used 5.6 vCPU-minutes.", "Of these, the runs added for the analysis of the Fermi level (methods run: r²SCAN) used 6.1 vCPU-minutes.", "A calculation may also rest on runs that weren't added for it."]}}